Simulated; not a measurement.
{"material": "amorphous SiO₂/largely crystalline HfO₂ with an oxide layer of W, at 3.6×10¹⁴ cations/cm²", "family": "thinner and thicker dipole layers between amorphous silica and largely crystalline hafnia", "design": {"dopant": "W", "codopant": null, "share": 50, "cations": 4}, "added_cations_1e14_per_cm2": {"W": 3.63}, "method": "Learned potentials made this structure. NEP89 quenched the two films, and PET-MAD relaxed them, and then, with every mass set to 25 u, melted the middle of the stack at 5000 K, held it at 3200 K for 4.5 ps, cooled it to 1400 K in 9 ps and then to 100 K, and relaxed it. r²SCAN at 500 eV (PAW, Γ point, dipole correction) then relaxed it for up to 12 steps, towards 0.12 eV/Å. Atoms tagged 0 stayed where the potentials put them, and those tagged 2 moved as one body. The undoped stacks' and crystalline oxides' values were calculated beforehand in the DFT code, with the same PAW files. A threshold shift is the vacuum step of a blank, which is the same stack with a layer of HfO₂, less this stack's. The blank's layer has as many cations as this one. What HSE06 adds to the blank is taken from a blank with eight. No cell was tested for whether bonds still join the silica to the hafnia.", "check_against_measurements": "At this dose the method failed its check. With La, Al and Y, mean shifts from the blank were 0.165 V off, where predicting no shift gives 0.166, though the three came out in the measured order. From the stack with no layer, which wasn't the check's zero, they were 0.05 V off. The measured values were interpolated or scaled from other doses, and the other elements and quantities are unchecked at this one. No measured shift was compared for W.", "limits": "There is no silicon channel, gate metal or fixed charge, and the layer was put at the interface by hand. The potentials have no explicit long-range electrostatics. PET-MAD's energies favour large dipoles more than r²SCAN's do, so it probably exaggerates differences between layers. The slab's free faces can set its gap. The melt's height is fixed by an assumed volume for each oxide, which the added thickness mostly repeats.", "note": "This is one small glass. Its step scatters from glass to glass by 0.6 to 1.2 V, depending on the layer, so only the mean of many is a prediction. A state's shares are as the DFT code divides it among the atoms, and another division would give other shares.", "zero_of_the_shifts": "The blank only adds HfO₂ to HfO₂, which should shift nothing, yet its vacuum step lies 0.21 ± 0.05 V from that of the stack with no layer, for an unknown cause. So the zero of these shifts is unsure by about that much, and those from the blank were mostly more negative than the measured ones. This layer's mean shift is negative from the blank and positive from the stack with no layer, so the calculation doesn't show which way it moves a threshold.", "threshold_shift_of_all_cells_V": {"mean": -0.189, "standard_error": 0.075, "cells": 126, "mean_from_the_stack_with_no_layer": 0.023}, "r2SCAN": {"vacuum_step_hafnia_less_silica_eV": -1.361, "slab_gap_eV": 3.152, "highest_filled_state_shares": {"O": 0.95, "Si": 0.0, "Hf": 0.05, "W": 0.0}, "lowest_empty_state_shares": {"O": 0.38, "Si": 0.0, "Hf": 0.06, "W": 0.56}, "threshold_shift_V": 0.132, "largest_force_left_eV_per_angstrom": 1.034, "dopants": {"W": {"effective_coordination_number": 4.68, "oxygen_bond_angstrom": 1.839, "share_of_its_oxygens_on_Si": 0.22, "share_of_its_oxygens_on_Hf": 0.61}}, "Si_O_Si_bridges": 45, "oxygens_on_one_Si": 6, "O_O_bonds": 0}, "structure_from_the_learned_potentials": {"cell_angstrom": [10.5, 10.5, 29.0], "elements": "O Si Si O O O Si O O O O Si O Si Si O Si Si O O O Si Si O O O O O O O O O Si O O O Si Si O O O Si O O O O Si O Si O Si O O O O Si O O Si Si O O Si Si O O Si O Si O O O Hf O O Hf O O Hf O O O Hf Hf Hf O O Hf O O Hf O O Hf O O O Hf O O O O O O Hf Hf O O O O O O O O O O O Hf Hf O O O O O O Hf Hf O O Hf O O Hf Hf Hf O O O O Hf O Hf Hf Hf O O O O O O W O W O W O W O O O", "tags": "1101111001111010111110111011011110010100000000110000011001111100100100001221221122211221221112221111111221112112122212211121221222112222211112211111111111111111", "positions_angstrom": [[1.397, 2.473, 9.841], [2.364, 8.391, 9.386], [0.545, 3.571, 9.013], [0.288, 2.127, 12.29], [10.4, 4.487, 10.175], [8.661, 5.134, 12.105], [4.495, 1.528, 11.844], [4.433, 6.752, 5.426], [5.133, 9.379, 5.922], [8.287, 2.544, 11.94], [4.858, 5.492, 9.647], [8.228, 5.694, 13.561], [7.33, 9.314, 19.05], [8.955, 9.348, 7.062], [3.993, 9.394, 13.446], [5.259, 4.156, 5.482], [0.04, 7.418, 13.162], [9.332, 1.376, 12.252], [0.191, 6.598, 11.767], [4.71, 0.809, 10.431], [2.53, 6.262, 18.527], [8.358, 6.497, 8.316], [1.476, 9.358, 11.86], [5.781, 2.51, 11.818], [3.099, 2.395, 11.905], [4.256, 7.725, 7.863], [8.881, 6.573, 9.836], [9.089, 7.079, 13.81], [6.817, 6.023, 8.24], [1.283, 7.002, 14.058], [9.176, 0.241, 11.04], [5.04, 8.227, 13.664], [5.218, 10.09, 9.532], [9.848, 2.943, 8.039], [9.446, 10.3, 8.276], [3.788, 5.848, 13.978], [4.066, 5.213, 5.86], [1.627, 1.931, 11.363], [5.896, 3.523, 7.892], [5.955, 1.586, 5.967], [10.474, 4.151, 5.749], [6.244, 3.152, 6.346], [1.408, 8.662, 8.1], [2.59, 8.597, 5.859], [10.284, 9.016, 6.137], [8.441, 7.936, 7.636], [7.104, 2.664, 10.862], [7.52, 1.618, 9.648], [6.064, 0.06, 6.58], [7.864, 3.404, 6.16], [1.165, 8.214, 6.566], [2.559, 4.74, 5.412], [1.379, 4.453, 7.916], [6.868, 9.676, 9.824], [1.74, 0.35, 11.394], [1.242, 4.994, 6.364], [0.971, 6.608, 6.395], [2.592, 6.77, 9.482], [9.655, 5.682, 10.953], [8.275, 0.149, 9.639], [2.87, 8.838, 12.458], [7.026, 4.104, 10.138], [9.262, 3.897, 6.824], [3.867, 6.323, 8.653], [3.818, 9.177, 9.688], [5.434, 0.229, 8.08], [4.122, 8.143, 6.265], [1.237, 8.622, 10.484], [6.134, 4.733, 8.954], [9.126, 5.378, 7.466], [7.634, 10.082, 6.423], [3.843, 5.244, 7.459], [2.249, 0.112, 19.46], [5.675, 7.819, 21.771], [5.674, 0.042, 21.578], [9.313, 9.817, 19.452], [9.174, 7.818, 21.77], [7.426, 5.332, 23.532], [9.308, 2.441, 19.129], [7.352, 1.963, 19.923], [9.177, 0.042, 21.578], [0.424, 2.892, 23.582], [9.174, 4.039, 23.159], [9.017, 5.796, 19.226], [2.152, 5.897, 15.357], [3.923, 5.333, 23.532], [9.172, 2.568, 21.77], [5.41, 2.928, 19.6], [3.924, 8.141, 23.584], [7.424, 2.891, 23.588], [7.532, 8.071, 17.254], [9.461, 8.037, 18.316], [3.912, 4.287, 19.684], [9.176, 9.288, 23.161], [0.425, 8.14, 23.584], [0.425, 0.083, 23.535], [8.134, 6.141, 17.279], [1.898, 4.716, 19.595], [3.837, 9.481, 19.562], [8.41, 4.68, 14.794], [8.264, 4.052, 18.518], [7.49, 6.675, 20.005], [4.384, 6.876, 20.012], [0.423, 5.333, 23.532], [2.175, 4.038, 23.159], [7.483, 4.328, 16.557], [2.289, 3.816, 17.651], [5.732, 7.536, 18.057], [7.424, 0.081, 23.535], [2.055, 1.218, 17.745], [6.409, 7.666, 15.665], [9.176, 5.292, 21.575], [3.978, 1.594, 19.922], [2.175, 0.041, 21.578], [5.675, 5.293, 21.576], [5.675, 2.568, 21.772], [6.637, 6.078, 13.377], [5.675, 4.039, 23.159], [7.424, 6.704, 22.059], [0.766, 6.582, 16.631], [0.071, 3.955, 19.654], [0.432, 6.453, 19.851], [2.175, 2.567, 21.77], [0.768, 9.233, 19.593], [3.924, 2.892, 23.585], [3.924, 1.452, 22.06], [5.505, 8.57, 19.774], [7.425, 8.14, 23.586], [2.174, 5.292, 21.576], [2.175, 9.288, 23.16], [0.316, 1.231, 19.991], [5.749, 4.103, 17.971], [0.424, 6.703, 22.058], [5.675, 9.289, 23.161], [0.423, 1.452, 22.059], [2.174, 7.819, 21.768], [3.924, 0.082, 23.536], [3.875, 6.483, 16.344], [9.191, 0.662, 18.027], [1.096, 7.666, 18.201], [1.409, 3.986, 15.176], [7.424, 1.453, 22.061], [3.924, 6.704, 22.058], [4.54, 5.869, 18.226], [4.547, 0.369, 12.999], [0.199, 1.022, 15.743], [2.233, 9.255, 17.431], [2.715, 1.693, 15.494], [3.2, 9.608, 14.871], [10.307, 2.954, 17.276], [1.408, 2.761, 16.513], [7.905, 2.194, 16.109], [5.34, 6.532, 14.622], [5.898, 5.051, 15.614], [3.078, 0.095, 16.407], [0.232, 9.024, 12.849], [8.944, 0.802, 15.644], [4.671, 0.224, 16.999], [8.318, 9.677, 16.026], [8.914, 0.824, 13.766]]}, "structure_after_r2SCAN": {"cell_angstrom": [10.5, 10.5, 29.0], "elements": "O Si Si O O O Si O O O O Si O Si Si O Si Si O O O Si Si O O O O O O O O O Si O O O Si Si O O O Si O O O O Si O Si O Si O O O O Si O O Si Si O O Si Si O O Si O Si O O O Hf O O Hf O O Hf O O O Hf Hf Hf O O Hf O O Hf O O Hf O O O Hf O O O O O O Hf Hf O O O O O O O O O O O Hf Hf O O O O O O Hf Hf O O Hf O O Hf Hf Hf O O O O Hf O Hf Hf Hf O O O O O O W O W O W O W O O O", "tags": "1101111001111010111110111011011110010100000000110000011001111100100100001221221122211221221112221111111221112112122212211121221222112222211112211111111111111111", "positions_angstrom": [[1.462, 2.451, 9.757], [2.47, 8.458, 9.344], [0.545, 3.571, 9.013], [0.435, 2.335, 12.152], [10.443, 4.501, 10.182], [8.857, 5.263, 12.189], [4.624, 1.743, 11.796], [4.433, 6.752, 5.426], [5.133, 9.379, 5.922], [8.407, 2.636, 11.888], [4.851, 5.472, 9.648], [8.618, 5.857, 13.68], [8.138, 9.64, 19.184], [8.955, 9.348, 7.062], [4.336, 9.742, 13.552], [5.259, 4.156, 5.482], [0.469, 7.398, 13.083], [9.525, 1.524, 12.145], [0.368, 6.715, 11.619], [4.825, 0.832, 10.495], [3.283, 6.525, 18.461], [8.358, 6.497, 8.316], [1.921, 9.472, 11.951], [5.898, 2.714, 11.693], [3.256, 2.652, 11.739], [4.256, 7.725, 7.863], [8.924, 6.59, 9.826], [9.576, 7.162, 13.863], [6.817, 6.023, 8.24], [1.724, 6.773, 13.816], [9.322, 0.345, 10.991], [5.581, 8.85, 13.986], [5.314, 10.136, 9.556], [9.848, 2.943, 8.039], [9.446, 10.3, 8.276], [4.458, 6.495, 14.1], [4.066, 5.213, 5.86], [1.798, 2.058, 11.308], [5.896, 3.523, 7.892], [5.955, 1.586, 5.967], [10.474, 4.151, 5.749], [6.244, 3.152, 6.346], [1.408, 8.662, 8.1], [2.59, 8.597, 5.859], [10.284, 9.016, 6.137], [8.441, 7.936, 7.636], [7.248, 2.762, 10.792], [7.618, 1.671, 9.613], [6.064, 0.06, 6.58], [7.864, 3.404, 6.16], [1.165, 8.214, 6.566], [2.559, 4.74, 5.412], [1.379, 4.453, 7.916], [6.965, 9.74, 9.827], [2.029, 0.525, 11.672], [1.242, 4.994, 6.364], [0.971, 6.608, 6.395], [2.622, 6.827, 9.496], [9.764, 5.76, 10.94], [8.365, 0.201, 9.627], [3.379, 9.009, 12.485], [7.18, 4.187, 10.048], [9.262, 3.897, 6.824], [3.867, 6.323, 8.653], [3.938, 9.21, 9.66], [5.434, 0.229, 8.08], [4.122, 8.143, 6.265], [1.521, 8.869, 10.543], [6.134, 4.733, 8.954], [9.126, 5.378, 7.466], [7.634, 10.082, 6.423], [3.843, 5.244, 7.459], [3.098, 0.601, 19.655], [6.574, 8.307, 21.967], [6.573, 0.53, 21.774], [10.086, 10.029, 19.761], [10.073, 8.306, 21.966], [8.325, 5.82, 23.728], [10.172, 2.844, 19.417], [8.212, 2.442, 20.178], [10.076, 0.53, 21.774], [1.323, 3.38, 23.778], [10.074, 4.527, 23.355], [9.91, 6.183, 19.402], [2.815, 6.477, 15.349], [4.823, 5.821, 23.728], [10.072, 3.056, 21.966], [6.265, 3.392, 19.827], [4.823, 8.629, 23.78], [8.323, 3.379, 23.784], [8.385, 8.429, 17.395], [10.321, 8.332, 18.532], [4.795, 4.78, 19.863], [10.075, 9.776, 23.357], [1.324, 8.629, 23.78], [1.324, 0.571, 23.731], [9.015, 6.505, 17.405], [2.754, 5.167, 19.814], [4.746, 9.994, 19.716], [8.826, 4.842, 14.899], [9.079, 4.436, 18.702], [8.398, 7.097, 20.204], [5.14, 7.306, 20.128], [1.322, 5.821, 23.728], [3.074, 4.526, 23.355], [8.172, 4.736, 16.805], [3.114, 3.964, 18.064], [6.592, 7.856, 18.198], [8.323, 0.569, 23.731], [2.779, 1.49, 17.835], [7.251, 8.281, 15.76], [10.075, 5.78, 21.771], [4.825, 2.078, 20.111], [3.074, 0.529, 21.774], [6.574, 5.781, 21.772], [6.574, 3.056, 21.968], [7.077, 6.402, 13.694], [6.574, 4.527, 23.355], [8.323, 7.192, 22.255], [1.651, 7.538, 16.525], [0.87, 4.511, 19.782], [1.359, 6.92, 20.058], [3.074, 3.055, 21.966], [1.628, 9.705, 19.75], [4.824, 3.38, 23.781], [4.823, 1.94, 22.256], [6.319, 8.933, 19.904], [8.324, 8.628, 23.782], [3.073, 5.78, 21.772], [3.074, 9.776, 23.356], [1.429, 1.906, 20.22], [6.538, 4.399, 18.125], [1.323, 7.191, 22.254], [6.574, 9.777, 23.357], [1.322, 1.941, 22.255], [3.073, 8.307, 21.964], [4.824, 0.57, 23.732], [4.6, 7.14, 16.437], [10.056, 1.015, 18.605], [1.953, 8.123, 18.357], [2.27, 4.553, 15.647], [8.323, 1.941, 22.257], [4.823, 7.192, 22.254], [5.355, 6.254, 18.246], [4.713, 0.756, 13.084], [0.738, 1.504, 15.704], [3.156, 9.619, 17.625], [3.346, 2.088, 15.62], [3.383, 9.912, 14.896], [11.071, 3.273, 17.489], [2.198, 3.145, 16.803], [8.603, 2.503, 16.26], [5.951, 7.173, 14.954], [6.56, 5.795, 16.179], [3.718, 0.412, 16.416], [0.744, 9.0, 12.95], [9.536, 1.183, 15.522], [5.403, 0.472, 16.644], [9.215, 10.108, 16.317], [9.276, 0.992, 13.69]]}, "run_times": ["melt and quench of 2 cells with the learned potential PET-MAD, 64 runs (160 atoms): 2,167 to 4,503 s each on 4 vCPUs (AMD EPYC, Intel Xeon).", "r²SCAN relaxation, 128 runs (160 atoms): 120 to 863 s each on 16 vCPUs (AMD EPYC, Intel Xeon).", "HSE06 single point, 4 runs (160 atoms): 440 to 1,287 s each on 16 vCPUs (AMD EPYC, Intel Xeon)."]}